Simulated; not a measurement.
{"formula": "K6HgS4", "space_group": "P6_3mc", "property": "Bader charges", "method": {"name": "r²SCAN+rVV10, with Bader's analysis of the density", "program": "our DFT code", "known_error": "In our tests on over 100 crystals, our DFT code's and VASP's mean charges of an element differed by 0.01 e in the median, and by about 0.3 e at most, in perchlorates, where our DFT code's match a calculation with all the electrons."}, "notes": ["A Bader charge is not an oxidation state: in a salt it's usually smaller, and in an alloy it also counts how the atoms share the space.", "Our own script averages the atoms' charges, and gives any maximum of the density on a bond between two like atoms of a non-metal or metalloid to those atoms.", "The values leave out spin–orbit coupling.", "The remaining notes are on the crystal's structure and ground state.", "The gap in r²SCAN+rVV10 is typically 20 to 30% too narrow, by our tests."], "structure": {"cell": {"a": 9.967, "c": 7.567}, "sites": [["K", "6c", 0.1489, 0.8511, 0], ["K", "6c", 0.4731, 0.5269, 0.3257], ["Hg", "2b", "1/3", "2/3", 0.7007], ["S", "2b", "1/3", "2/3", 0.0481], ["S", "6c", 0.1897, 0.8103, 0.5983]], "relaxed_in": "r²SCAN+rVV10", "starting_structure": "a measured one from the Crystallography Open Database"}, "values": {"mean_charges_e": {"K": 0.79, "Hg": 0.4, "S": -1.28}, "mean_basin_volumes_Å3": {"K": 22.1, "Hg": 23.9, "S": 39.2}}, "ground_state": {"method": "r²SCAN+rVV10", "program": "our DFT code", "energy_above_hull_meV_per_atom": 0, "magnetic_order": "none"}, "notes_on_the_results": {"notes": ["The basins leave out 4% of the cell, where the density is under 0.001 electrons per bohr³."]}, "run_times": {"this_property": ["Our DFT code, r²SCAN+rVV10 single point with Bader charges (22 atoms, 80 k-points): 20 s on 16 vCPUs (AMD EPYC)."]}}